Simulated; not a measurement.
{"material": "amorphous SiO₂", "defect": "Ga in place of Si", "method": "These results are calculated by density functional theory, in the hybrid HSE06 unless a key names another functional. The film is modelled by 6 periodic cells, with no surface, which were chosen from 12 for a low energy, a wide gap and few dangling bonds. First the learned potential PET-MAD-S 1.6 quenched them from the melt at about 80 K/ps, with springs to keep hot anions from pairing. r²SCAN then aged each by keeping whichever of over 100 local disturbances lowered it, and r²SCAN+rVV10 relaxed it to zero stress. Plain r²SCAN then relaxed its atoms once more. Each site is a random Si atom of a cell. The film only relaxes about the defect, and isn't melted or annealed with it, so an impurity that was there during growth may be bonded otherwise. Our plane-wave PAW DFT code relaxed each charge at fixed volume and spin, first in r²SCAN (500 eV) from distorted starts and from the neighbouring charges' structures, and then in HSE06 (450 eV) from the best of those, at the k-point (¼, ¼, ¼), with Γ too for the band edges. Spin–orbit coupling and zero-point motion are left out. Charged cells have Kumagai and Oba's correction, and vertical levels that of Gake et al., both in our own code, with the film's dielectric constants from perturbation theory in r²SCAN, at Γ in one to three of its cells.", "known_error": "In our tests, mostly on vacancies, H and main-group guests in oxides and nitrides, a site's thermodynamic level in HSE06 moved by 0.05 eV in VASP at the same structures (root mean square), by 0.2 in a cell four times as large, and by 0.2 with 60% more starts, which moved a mean of six sites by 0.1. Most hardly moved, and a few by 1 eV or more. Those starts moved HSE06's vertical levels by 0.4 eV, and formation energies in both HSE06 and r²SCAN by 0.2, apart from two sites in Si₃N₄. Where we compared them, HSE06's gaps of such cells lay from about 1.5 eV under measured ones (SiO₂ and AlN) to about 1 over (Nb₂O₅), so whether a level near an edge is in a real film's gap isn't settled.", "check_against_measurements": "In HSE06, eleven vertical levels in amorphous oxides were 0.9 eV from measured absorption, photoemission and detrapping energies (root mean square), which misses our bar of 0.6, though an absorption also has the attraction that these leave out. The error in a change was 1.2 eV, against 2.1 for predicting none. HSE06's thermodynamic levels in two silicate glasses failed against redox potentials in melts: under 80% of pairs were in order, and changes were worse than predicting none. A melt compensates each charge and these cells don't, and the errors follow the defect's charge, by about 1 eV for each unit.", "warnings": ["Some of these results are doubtful; see the notes after them."], "definitions": "A level is the Fermi level at which two relaxed charges are equal in energy, whatever barrier lies between them. A vertical level keeps the atoms of its first charge, and has no attraction between electron and hole. Each method's edges are its own highest filled and lowest empty levels of the same cell with nothing added. They can be tail states, and they and the film's own traps can lie on the miscoordinated atoms that a fast quench leaves. U is the level at which a charge gains an electron less that at which it loses one. It is given only at sites where every carrier is on or beside the defect, and the spin on the Ga changes in both steps with no bond between anions made or broken, so its mean needn't be the difference of the mean levels. A carrier counts as spread if under about half of it lies in a sphere of 15 atoms' volume. So small a cell can't hold a shallow, hydrogen-like state. A state with no unpaired electron is spin-restricted. Each method has its own state of each charge, which is the lowest that it found, except that one with a spread carrier has to be 0.7 eV lower to count, and one with a carrier trapped elsewhere 0.5 eV. Charges that weren't tried can be lower, as the film itself can trap further carriers. A bond is any contact within 0.45 Å of the covalent radii's sum that no third atom bridges at over 80°. Formation energies have the Fermi level at the method's own valence edge, and exchange atoms with α-Ga and Si. They leave out what the glass itself gained, where undoing the defect shows a gain. If the Ga held all the change, its formal valence would be the charge plus 4. An atom's spin or share is that in its Voronoi cell.", "charges_tried": ["0", "−1", "−2"], "charges_left_out_as_too_large_for_the_cell": ["−3"], "site": "2 of 6", "place_angstrom": [2.07, 3.68, 6.87], "bonds_of_the_Si_that_was_there_in_r2scan": "O at 1.59, O at 1.60, O at 1.61, O at 1.62 Å", "the_host_cells_atoms_by_number_of_bonds_in_r2scan": {"O": {"2": 72}, "Si": {"4": 36}}, "structure_before_relaxing_made_from_the_r2scan_host": {"lattice_angstrom": [[11.727, 0.015, -0.007], [0.015, 11.403, 0.171], [-0.007, 0.171, 11.573]], "positions_angstrom": {"O1": [3.82, 2.45, 1.67], "O2": [4.86, 1.62, 11.24], "O3": [5.85, 9.45, 1.54], "O4": [7.17, 10.68, 3.38], "O5": [0.85, 3.22, 7.81], "O6": [8.36, 8.76, 2.03], "O7": [6.43, 3.31, 5.99], "O8": [9.11, 4.17, 11.43], "O9": [11.18, 3.27, 10.03], "O10": [3.22, 9.47, 1.35], "O11": [8.32, 3.77, 4.19], "O12": [1.16, 5.36, 11.24], "O13": [7.91, 1.78, 7.53], "O14": [8.79, 6.46, 0.84], "O15": [11.63, 5.28, 2.88], "O16": [5.78, 6.83, 11.23], "O17": [3.09, 5.37, 9.44], "O18": [7.32, 2.04, 10.7], "O19": [3.64, 5.29, 0.4], "O20": [8.17, 5.28, 6.36], "O21": [9.35, 11.15, 6.89], "O22": [2.46, 0.52, 0.26], "O23": [4.16, 6.84, 4.23], "O24": [1.59, 3.27, 2.78], "O25": [9.71, 1.6, 11.51], "O26": [4.35, 0.02, 2.32], "O27": [10.11, 4.2, 7.78], "O28": [1.82, 3.36, 5.32], "O29": [9.74, 2.1, 5.67], "O30": [3.39, 2.97, 7.4], "O31": [10.5, 1.63, 8.13], "O32": [2.71, 7.66, 7.98], "O33": [7.91, 6.12, 9.99], "O34": [2.26, 5.29, 6.94], "O35": [10.15, 9.5, 11.03], "O36": [11.37, 3.28, 1.02], "O37": [10.45, 6.17, 10.46], "O38": [9.48, 6.71, 3.33], "O39": [6.07, 1.78, 3.05], "O40": [0.41, 8.67, 6.94], "O41": [2.91, 10.07, 10.35], "O42": [8.49, 11.21, 10.05], "O43": [2.39, 10.21, 7.74], "O44": [5.48, 5.63, 2.1], "O45": [10.49, 5.0, 5.21], "O46": [3.56, 0.79, 8.89], "O47": [9.61, 8.83, 5.98], "O48": [8.69, 1.38, 3.32], "O49": [3.83, 4.37, 3.79], "O50": [10.86, 8.05, 1.54], "O51": [5.88, 4.16, 11.47], "O52": [2.65, 8.63, 5.55], "O53": [0.72, 6.24, 8.84], "O54": [0.58, 7.9, 10.9], "O55": [0.8, 9.96, 0.5], "O56": [4.88, 9.89, 8.46], "O57": [7.2, 9.56, 7.13], "O58": [11.51, 7.32, 4.8], "O59": [6.25, 5.4, 4.52], "O60": [7.83, 11.16, 0.94], "O61": [7.63, 8.71, 10.56], "O62": [7.03, 0.81, 5.27], "O63": [10.34, 6.71, 7.13], "O64": [10.8, 2.86, 3.47], "O65": [5.33, 1.24, 7.14], "O66": [3.54, 1.84, 4.09], "O67": [5.32, 2.93, 9.14], "O68": [4.46, 9.29, 3.81], "O69": [5.12, 8.33, 6.26], "O70": [9.31, 9.15, 8.58], "O71": [6.15, 7.63, 8.66], "O72": [2.7, 3.19, 10.94], "Si73": [8.33, 0.85, 11.11], "Si74": [0.28, 6.41, 10.38], "Si75": [0.06, 3.68, 2.53], "Si76": [5.88, 2.74, 10.65], "Si77": [4.47, 9.85, 2.3], "Si78": [10.8, 6.07, 4.03], "Si79": [5.82, 8.86, 7.63], "Si80": [11.47, 8.79, 0.22], "Si81": [9.37, 1.3, 7.03], "Si82": [6.67, 1.8, 6.49], "Si83": [3.46, 10.57, 8.91], "Si84": [10.33, 3.1, 11.4], "Si85": [8.88, 9.63, 10.06], "Si86": [6.84, 7.34, 10.1], "Si87": [11.11, 3.1, 8.43], "Si88": [3.4, 1.83, 0.23], "Si89": [8.82, 9.66, 7.13], "Si90": [2.02, 8.8, 7.04], "Si91": [7.33, 9.98, 1.93], "Si92": [4.92, 5.55, 3.63], "Si93": [2.36, 10.31, 0.25], "Si94": [4.12, 8.26, 4.99], "Si95": [10.93, 7.91, 6.2], "Si96": [4.49, 1.52, 2.82], "Si97": [7.23, 0.81, 3.68], "Si98": [7.3, 4.45, 5.26], "Si99": [9.41, 2.56, 4.17], "Si100": [9.04, 5.75, 11.09], "Si101": [2.69, 3.24, 3.97], "Si102": [2.24, 6.15, 8.3], "Si103": [2.64, 4.81, 10.9], "Si104": [4.38, 2.0, 8.19], "Si105": [9.36, 7.51, 1.93], "Si106": [5.25, 5.38, 0.51], "Si107": [9.77, 5.28, 6.65], "Ga108": [2.07, 3.68, 6.87]}}, "gap_in_hse06_ev": 7.51, "gap_in_r2scan_ev": 6.36, "levels": [{"charges": "0/−1", "above_valence_edge_in_hse06_ev": 1.37, "below_conduction_edge_in_hse06_ev": 6.15, "above_valence_edge_in_r2scan_ev": 0.7, "notes_on_hse06": ["Here the spin changes on the atoms beside the Ga, and hardly on the Ga itself."]}, {"charges": "−1/−2", "above_valence_edge_in_hse06_ev": 9.09, "below_conduction_edge_in_hse06_ev": -1.58, "above_valence_edge_in_r2scan_ev": 8.03, "notes_on_hse06": ["Here it lies above the conduction edge, so charge −2 is at best metastable."]}], "vertical_levels": [{"from_charge": "0", "to_charge": "−1", "above_valence_edge_in_hse06_ev": 3.1, "below_conduction_edge_in_hse06_ev": 4.42}, {"from_charge": "−1", "to_charge": "0", "above_valence_edge_in_hse06_ev": 0.46, "below_conduction_edge_in_hse06_ev": 7.05}, {"from_charge": "−2", "to_charge": "−1", "above_valence_edge_in_hse06_ev": 6.63, "below_conduction_edge_in_hse06_ev": 0.88}], "states_in_hse06": [{"charge": "0", "unpaired_electrons": 1, "carriers": "on or beside the defect", "lowest_of_the_charges_tried_at_fermi_levels": "below 1.37 eV", "formation_energy_in_r2scan_ev": 6.45, "bonds_of_the_added_Ga": "O at 1.75, O at 1.76, O at 1.78, O at 1.96 Å", "atoms_with_most_spin": [{"atom": "O30", "spin": 0.84, "from_the_added_atom_angstrom": 2.0, "bonds": "Si at 1.67, Ga at 1.96 Å"}], "other_minima": [{"uncorrected_energy_over_this_in_hse06_ev": 0.08, "unpaired_electrons": 1}], "unpaired_electrons_tried_in_either_method": [1], "starts": {"HSE06": 3, "r²SCAN": 8}, "largest_force_ev_per_angstrom": 0.024, "relaxed_positions_of_atoms_that_moved_over_0.15_angstrom": {"O5": [0.82, 3.14, 8.09], "O8": [9.01, 4.2, 11.56], "O9": [10.97, 3.23, 10.12], "O17": [3.03, 5.32, 9.3], "O25": [9.64, 1.6, 11.7], "O28": [1.81, 3.14, 5.21], "O30": [3.57, 3.17, 7.43], "O34": [2.12, 5.57, 6.82], "O54": [0.6, 7.82, 11.06], "O65": [5.26, 1.3, 7.02], "Si84": [10.22, 3.11, 11.53], "Ga108": [1.82, 3.81, 6.82]}}, {"charge": "−1", "unpaired_electrons": 0, "lowest_of_the_charges_tried_at_fermi_levels": "above 1.37 eV", "formation_energy_in_r2scan_ev": 7.15, "correction_included_in_hse06_ev": 0.38, "bonds_of_the_added_Ga": "O at 1.78, O at 1.79, O at 1.80, O at 1.82 Å", "unpaired_electrons_tried_in_either_method": [0], "starts": {"HSE06": 1, "r²SCAN": 9}, "largest_force_ev_per_angstrom": 0.039, "relaxed_positions_of_atoms_that_moved_over_0.15_angstrom": {"O5": [0.99, 3.3, 8.12], "O9": [10.95, 3.19, 10.01], "O13": [8.14, 1.81, 7.5], "O24": [1.59, 3.29, 2.6], "O25": [9.61, 1.62, 11.64], "O27": [10.18, 4.09, 7.67], "O28": [1.62, 3.48, 5.11], "O29": [9.88, 1.96, 5.55], "O30": [3.66, 2.87, 7.11], "O31": [10.73, 1.56, 8.0], "O32": [2.71, 7.79, 8.13], "O34": [2.4, 5.55, 6.89], "O65": [5.6, 1.13, 7.34], "Si81": [9.55, 1.25, 6.96], "Si82": [6.82, 1.76, 6.57]}}, {"charge": "−2", "unpaired_electrons": 1, "carriers": "on or beside the defect", "formation_energy_in_r2scan_ev": 15.18, "correction_included_in_hse06_ev": 1.57, "bonds_of_the_added_Ga": "O at 1.88, O at 1.90, O at 1.91, O at 2.04 Å", "atoms_with_most_spin": [{"atom": "Ga108", "spin": 0.5}, {"atom": "O5", "spin": 0.15, "from_the_added_atom_angstrom": 2.0, "bonds": "Si at 1.57, Ga at 2.04 Å"}], "unpaired_electrons_tried_in_either_method": [1], "starts": {"HSE06": 1, "r²SCAN": 11}, "largest_force_ev_per_angstrom": 0.029, "relaxed_positions_of_atoms_that_moved_over_0.15_angstrom": {"O3": [5.74, 9.38, 1.66], "O5": [0.89, 3.5, 8.74], "O6": [8.27, 8.83, 2.17], "O8": [8.87, 4.29, 11.79], "O9": [10.43, 3.16, 10.07], "O14": [8.81, 6.67, 0.88], "O24": [1.62, 3.31, 2.5], "O25": [9.45, 1.64, 11.9], "O28": [1.64, 3.76, 4.97], "O30": [3.37, 2.91, 7.21], "O31": [10.67, 1.63, 8.06], "O34": [1.96, 5.4, 6.94], "O37": [10.47, 6.02, 10.64], "O42": [8.58, 11.22, 10.19], "O49": [3.89, 4.37, 3.55], "O50": [10.8, 8.31, 1.76], "O53": [0.69, 6.47, 9.03], "O54": [0.55, 7.77, 11.29], "O60": [7.56, 11.14, 0.95], "O66": [3.4, 1.93, 4.03], "O68": [4.31, 9.3, 3.86], "Si73": [8.2, 0.85, 11.22], "Si74": [0.29, 6.36, 10.56], "Si84": [10.02, 3.13, 11.59], "Si87": [11.1, 3.13, 8.6], "Si91": [7.19, 10.0, 2.01], "Si100": [9.01, 5.8, 11.24], "Si101": [2.61, 3.38, 3.83], "Si105": [9.33, 7.64, 2.05], "Ga108": [1.63, 3.52, 6.85]}}], "notes_on_the_results": {"warnings": ["HSE06 often shares a hole between two O in silica, as at five of our six sites of Al there, where spin resonance finds it on one."]}}